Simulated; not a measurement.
{"formula": "Sc6Ru5Si", "space_group": "Cmmm", "property": "electron–phonon coupling and superconductivity", "method": {"name": "Harmonic phonons and their coupling to the electrons by linear response in r²SCAN, without spin–orbit coupling, and then the isotropic Eliashberg equations, with an assumed μ* of 0.13, the conventional value (arXiv:cond-mat/9604124), which we take at the phonons' root mean square energy", "program": "dft", "known_error": "In our tests on 39 superconductors it gave 0.3 to 5.5 times the measured transition temperature, and typically 1.3 times, on 20 its λ was typically 1.5 times the value inferred from experiment, and a few metals that hardly superconduct, or don't, got transitions of up to 12 K."}, "notes": ["The mesh of phonons stands for a supercell 12 Å wide. The electrons' smearing of 0.4 eV, with which the phonons were calculated, can hide a weak charge-density wave. For the sums over the Fermi surface, the phonons and their coupling were interpolated onto a much denser mesh.", "A transition temperature of zero means that none was found down to 0.1 K."], "caution": "Some of these results are doubtful; see the notes after them.", "values": {"electron_phonon_coupling_lambda": 0.23, "lambda_by_the_element_that_moves": {"Sc": 0.1, "Ru": 0.11, "Si": 0.02}, "three_lowest_branches_share_of_lambda_percent": 24, "most_strongly_coupled_share_of_the_zone_that_gives_half_of_lambda_percent": 47, "superconducting_temperature_K": 0.0, "superconducting_temperature_at_other_mu_star_K": {"0.10": 0, "0.16": 0}, "superconducting_temperature_anisotropic_K": 0.0, "sommerfeld_coefficient_with_phonon_enhancement_mJ_per_K2_per_mol_of_formula_units": 17, "states_of_both_spins_at_fermi_level_per_eV_per_atom": 0.49, "plasma_energy_eV": 4.5, "root_mean_square_fermi_speed_1e6_m_per_s": 0.51, "coupling_weighted_logarithmic_mean_phonon_energy_meV": 18, "coupling_weighted_root_mean_square_phonon_energy_meV": 22, "lambda_times_mean_square_phonon_energy_meV2": 120, "phonon_energy_below_which_half_of_lambda_lies_meV": 19, "highest_phonon_energy_meV": 43}, "structure": {"cell": {"a": 4.504, "b": 13.566, "c": 6.463}, "sites": [["Sc", "4k", 0, 0, 0.2397], ["Sc", "8n", 0, 0.3298, 0.246], ["Ru", "2b", 0.5, 0, 0], ["Ru", "4i", 0, 0.1661, 0], ["Ru", "4j", 0, 0.1631, 0.5], ["Si", "2c", 0.5, 0, 0.5]], "relaxed_in": "r²SCAN", "starting_structure": "a calculated one from the Alexandria database"}, "ground_state": {"method": "r²SCAN", "program": "dft", "energy_above_hull_meV_per_atom": 32, "magnetic_order": "none"}, "notes_on_the_results": {"notes": ["With an eighth of the points on the mesh for the Fermi surface, λ comes out within 1%. The full mesh's density of states is within 3% of the converged one. The phonons' own mesh wasn't refined. At q = (0, 0, 0.5), q = (0, 1, 0), q = (0.5, 0.5, 0) and q = (0.5, 0.5, 0.5) in the reciprocal axes of the cell that is given, where a distortion would double the primitive cell, the phonons are merely interpolated, so an instability there could be missed."]}, "run_times": {"this_property": ["r²SCAN single point, 2 runs (12 atoms): 8 s (48 k-points) and 38 s (432 k-points) on 4 vCPUs (Intel Xeon).", "r²SCAN relaxation, 2 runs (12 atoms, 4 steps): 12 s (192 k-points) and 23 s (432 k-points) on 16 vCPUs.", "r²SCAN DFPT electron–phonon coupling with its ground state, Boltzmann resistivity and Eliashberg equations (12 atoms, 162 k-points, 6-point q-mesh, 3,072-point fine k- and q-mesh): 57 min on 60 vCPUs (Intel Xeon).", "Together these used 57 vCPU-hours."]}}